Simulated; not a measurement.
{"fragment": "CH4", "formula": "CH4", "covered_by": "CH3*, 8 in the cell, or 7.6 a nm²", "face": "δ-Ni₂Si(100)", "about": "Part of a network of reactions for the thermal atomic layer deposition of Ni2Si on itself. The slab was cut from the crystal at rev-vdW-DF2's lattice (a = 5.016, b = 3.715, c = 7.040 Å), and is 6.9 Å thick, with its lowest 44% of atoms held and Ni outermost. In rev-vdW-DF2 it had the lowest surface energy, by only 1 to 3%, of 57 endings of 9 low-index faces that aren't polar, each in its smallest cell, at chemical potentials midway between those of the film's equilibria with its two neighbouring solids. In rev-vdW-DF2's tests of this slab with Cl, CO and an adatom, a finer k-mesh than the energies' moved an energy of adsorption by up to 0.007 eV (0.5%), a wider cell (where the site was the same) by 0.009 eV (0.7%), and more held layers by 0.07 eV (5.0%), where the percentages are of those energies' mean size. The film is taken to be this form of the crystal, though it may grow in another, or be amorphous.", "method": "Plane-wave PAW DFT in our DFT code. rev-vdW-DF2 made the structures and vibrations, from starts that learned potentials proposed, and r²SCAN+rVV10, optB88-vdW and RPBE are single points on those structures. optB88-vdW is close kin to rev-vdW-DF2, so their agreement shows little. RPBE has no dispersion, so it binds large fragments too weakly, to the slab and to each other. A star marks what is adsorbed. Energies are electronic, with no zero-point energy unless they say so. PET-MAD ran with D3 dispersion. The slab is Ni48Si24, with its lowest 32 atoms held, in a cell of 1.05 nm² by 25 Å, with a dipole correction. Its k-mesh is 2×2 shifted for structures and 3×3 for energies, which are extrapolated from a Gaussian smearing of 0.2 eV. Each energy had a search for lower electronic states. rev-vdW-DF2's also tested for a magnet, and the other methods have spin only where it found one. In a bond or a structure the slab's atoms are marked (s) and the layer's (l), and z is from the slab's highest atom under the layer alone. Atoms count as bonded within 1.22 times the sum of their covalent radii plus 0.1 Å, and hollows of different stacking aren't told apart. Wavenumbers are with the slab held still, so by the reduced mass the stretch of a bond to one of its atoms is too low, by up to about half where that atom is much the lighter. The layer is held still too, so the stretch of a heavy atom's bond to one of its light atoms can be several times too low. The layer's copies are spectators, and whatever the equation names is added to them. Every structure has that same count, which stay whole on the slab but are arranged anew, and its energy is taken against the layer alone, as its own search arranged it, which needn't be the lowest way. What is added can squeeze the spectators into the rest of a small cell, which can cost more than on a wide face at this coverage. Only a metal atom that is added, bare or in a complex, may bond to spectators, and not if one of its ligands is their like. Any other bond to one counts as another species, and so as another step. Whether such a layer would form, or last at a process's temperature, isn't tested here.", "the_layer_alone_in_rev-vdW-DF2": {"copies_by_their_bonds": {"C to 1 Ni and 1 Si": 4, "C to 2 Ni": 2, "C to 1 Ni": 2}}, "known_errors": ["Against 9 binding energies of H, O and small molecules on Ru, Rh and Ir, derived from measurements, the mean absolute error was 0.33 eV (29% of the mean size) in rev-vdW-DF2, 0.49 (43%) in r²SCAN+rVV10, 0.33 (29%) in optB88-vdW and 0.29 (25%) in RPBE. In rev-vdW-DF2, all of them were too strong. RPBE's error is mostly that of NH₃ and two alkanes, which it binds too weakly or not at all. In rev-vdW-DF2, 7 differences between them of over 0.2 eV (0.61 on average) were 25% off, and 100% had the right sign. So rev-vdW-DF2 missed our pass mark (0.2 eV and 25%, with differences under 50% off and 85% right in sign). Trends between faces are barely tested. No measured case had a halogen, a precursor or a large ligand, or was on Mo or a compound.", "That check is of clean faces. Among spectators only two values were checked, water's binding among O on Ru and CO's barrier to burning among O on Rh (with 0.44 of a layer, against the measured 0.5), and the mean absolute error was 0.18 eV (20% of the mean size) in rev-vdW-DF2, 0.33 (37%) in r²SCAN+rVV10, 0.18 (21%) in optB88-vdW and 0.27 (30%) in RPBE. These are too few for a pass.", "A lower arrangement may exist. A fragment that is no step's reactant has seldom had such a start.", "Of 161 random states and tops on covered faces, a search twice as long from another seed found one lower by over 0.1 eV for 29 (18%), by 1.12 eV at most, and only a higher one for 25. It found one for 1 of the 2 that had none.", "In 14 random cases with no spin in the narrower cells, VASP's r²SCAN+rVV10 gave the saddles' heights over their two ends within 0.008 eV of this program's on average (1.0% of their mean size), and 0.04 eV at worst."], "search": "The learned potential PET-MAD relaxed 64 starts, and then 48 changes to the lowest. Some were set aside, as one of the slab's atoms left its site (1 start). Another learned potential relaxed the lowest again. DFT relaxed 5 of the proposed structures.", "reaction": "CH4(g) → CH4*", "its_energy_eV": {"covered": {"rev-vdW-DF2": -0.13, "r²SCAN+rVV10": -0.14, "optB88-vdW": -0.17, "RPBE": 0.04, "range": "0.21 eV, 175% of their mean size (0.04 eV without RPBE)", "signs": "differ, but only by RPBE's"}, "clean": {"rev-vdW-DF2": -0.25, "r²SCAN+rVV10": -0.36, "optB88-vdW": -0.26, "RPBE": 0.08}}, "rise_from_the_clean_face_eV": {"rev-vdW-DF2": 0.13, "r²SCAN+rVV10": 0.23, "optB88-vdW": 0.08, "RPBE": -0.04, "range": "0.27 eV, 225% of their mean size (0.15 eV without RPBE)", "signs": "differ, but only by RPBE's"}, "in_rev-vdW-DF2": {"bonded": "it lies clear of the slab", "bonded_on_the_clean_face": "no bond to the slab", "bonds_to_the_slab_Å": "none, and the nearest contact is 4.75 Å", "own_bonds_Å": {"C1–H2": 1.1, "C1–H3": 1.1, "C1–H4": 1.1, "C1–H5": 1.1}, "bader_charge_e": -0.0, "bader_charges_e": {"C1": -0.0, "H2": -0.0, "H3": -0.0, "H4": 0.0, "H5": 0.0}, "work_function_eV": {"the_layer_alone": 4.36, "with_it": 4.34}, "wavenumbers_cm-1": "13 45 68 76 95 110 1287 1291 1294 1508 1509 2945 3050 3052 3059", "to_the_nearest_spectators_Å": ["H5–H(l) 2.66", "H3–H(l) 2.69", "H3–H(l) 2.70"], "structure_Å": "C1 0.00 0.00 4.45; H2 0.44 0.98 4.25; H3 0.55 -0.77 3.89; H4 0.06 -0.22 5.52; H5 -1.05 0.00 4.13; H(l) -2.81 -0.74 2.28; H(l) 1.88 0.10 1.73; H(l) -0.49 -2.41 2.02"}, "run_times": ["a search for a fragment's layers with the learned potential PET-MAD (128 atoms): 4,449 s on 16 vCPUs (AMD EPYC).", "anneals by molecular dynamics, and relaxations with a learned potential, and not DFT (104 atoms): 88 s on one shared H100.", "relaxations with a learned potential, and not DFT, 2 runs (104 to 109 atoms): 2 s each on one shared H100.", "rev-vdW-DF2 relaxation of a slab in our DFT code, 10 runs (104 to 109 atoms): 66 to 839 s each on 16 vCPUs (AMD EPYC, Intel Xeon).", "rev-vdW-DF2 single point on a slab in our DFT code, with a search for lower electronic states, 4 runs (104 to 109 atoms): 48 to 309 s each on 16 vCPUs (AMD EPYC, Intel Xeon).", "a search for a fragment's poses with the learned potential PET-MAD (77 atoms): 141 s on 16 vCPUs (Intel Xeon).", "a search for a fragment's poses among spectators with the learned potential PET-MAD (109 atoms): 523 s on 16 vCPUs (AMD EPYC).", "r²SCAN+rVV10 single point on a slab in our DFT code, with a search for lower electronic states, 2 runs (104 to 109 atoms): 132 to 216 s each on 16 vCPUs (AMD EPYC, Intel Xeon).", "optB88-vdW single point on a slab in our DFT code, with a search for lower electronic states, 2 runs (104 to 109 atoms): 42 to 78 s each on 16 vCPUs (AMD EPYC, Intel Xeon).", "RPBE single point on a slab in our DFT code, with a search for lower electronic states, 2 runs (104 to 109 atoms): 28 to 53 s each on 16 vCPUs (AMD EPYC, Intel Xeon).", "rev-vdW-DF2 force constants of an adsorbate by finite differences in our DFT code (109 atoms): 1,099 s on 16 vCPUs (Intel Xeon)."]}